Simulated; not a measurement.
{"formula": "CaMg4Ag5", "space_group": "P4/mmm", "property": "Bader charges", "method": {"name": "r²SCAN, with Bader's analysis of the density", "program": "our DFT code", "known_error": "In our tests on over 100 crystals, our DFT code's and VASP's mean charges of an element differed by 0.01 e in the median, and by about 0.3 e at most, in perchlorates, where our DFT code's match a calculation with all the electrons."}, "notes": ["Sites are numbered by element in the order of the structure's list, and are given only where an element's atoms differ by 0.05 e or more.", "A Bader charge is not an oxidation state: in a salt it's usually smaller, and in an alloy it also counts how the atoms share the space.", "Our own script averages the atoms' charges, and gives any maximum of the density on a bond between two like atoms of a non-metal or metalloid to those atoms.", "Electrons between the atoms, as in an electride, count as an atom's unless the density has a maximum there."], "values": {"mean_charges_e": {"Ca": 1.32, "Mg": 1.54, "Ag": -1.5}, "charges_of_unlike_sites_e": {"Ag1": -1.56, "Ag2": -1.44, "Ag3": -1.52}, "mean_basin_volumes_Å3": {"Ca": 14.6, "Mg": 6.5, "Ag": 30.6}}, "structure": {"cell": {"a": 3.383, "c": 16.917}, "sites": [["Ca", "1a", 0, 0, 0], ["Mg", "2g", 0, 0, 0.2144], ["Mg", "2g", 0, 0, 0.4055], ["Ag", "1d", 0.5, 0.5, 0.5], ["Ag", "2h", 0.5, 0.5, 0.1243], ["Ag", "2h", 0.5, 0.5, 0.3106]], "relaxed_in": "r²SCAN", "starting_structure": "a calculated one from the Alexandria database"}, "ground_state": {"method": "r²SCAN", "program": "our DFT code", "energy_above_hull_meV_per_atom": 24, "magnetic_order": "none"}, "run_times": {"this_property": ["Our DFT code, r²SCAN single point with Bader charges (10 atoms, 484 k-points): 26 s on 4 vCPUs (AMD EPYC)."]}}